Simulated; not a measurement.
{"formula": "Mg3ZnO4", "space_group": "Pm-3m", "property": "point defect", "of": {"defect": "Zn vacancy"}, "method": {"name": "r²SCAN supercell at one k-point, searched from several starting structures in PBEsol, corrected for its size, and set against HSE06's band edges", "program": "VASP 6.6.1, with our DFT code for the band edges and the permittivity, and pydefect 0.10.1 for the correction", "known_error": "This sort of defect wasn't checked systematically, but donors' levels deeper than 0.1 eV were 0.4 eV from measured ones on average, and anion vacancies' 0.6 eV, and localised holes were up to 0.8 eV too deep; formation energies were 0.5 eV off for Schottky and Frenkel pairs, nearly all in halides, and a like calculation of neutral oxygen vacancies was 0.8 eV off."}, "notes": ["At a charge of 0 or above, the vacancy's holes can bond the anions around it in many ways. So further starting structures brought those anions together, or moved one towards the empty site. The most promising new structures, if any, were also relaxed in r²SCAN, and count where it finds them clearly lower. A still lower one isn't ruled out.", "The remaining notes are on the crystal's structure and ground state.", "The gap in r²SCAN is typically 20 to 30% too narrow, by our tests."], "caution": "Some of these results are doubtful; see the notes after them.", "values": {"host_band_gap_eV": 4.2, "stable_charges": [0, -1, -2], "further_charges_may_be_stable": true, "transition_levels": [{"charges": "0/-1", "above_valence_band_eV": null, "below_conduction_band_eV": null}, {"charges": "-1/-2", "above_valence_band_eV": 0.98, "below_conduction_band_eV": 3.22, "kind": "hole localised at the defect"}], "formation_energy_with_fermi_level_at_valence_band_top_eV": {"0": null, "-1": 3.67, "-2": 4.65}, "formation_energy_with_fermi_level_in_mid_gap_eV": 0.45, "growth_for_these_energies": {"favours_the_defect": "most", "chemical_potentials_from_elements_at_0_K_eV": {"Zn": -2.17}, "in_equilibrium_with": ["the phases into which the crystal would decompose, in its place", "O₂ gas at 1000 K and 1 bar", "solid ZnO from the Materials Project"]}, "opposite_growth": {"chemical_potentials_from_elements_at_0_K_eV": {"Zn": 0.0}, "in_equilibrium_with": ["the phases into which the crystal would decompose, in its place", "elemental Zn"], "adds_to_formation_energy_eV": 2.17}, "unpaired_electrons": {"-1": 1, "-2": 0}}, "structure": {"cell": {"a": 4.223}, "sites": [["Mg", "3c", 0, 0.5, 0.5], ["Zn", "1a", 0, 0, 0], ["O", "1b", 0.5, 0.5, 0.5], ["O", "3d", 0.5, 0, 0]], "relaxed_in": "r²SCAN", "starting_structure": "a calculated one from the Materials Project"}, "ground_state": {"method": "r²SCAN", "program": "our DFT code", "energy_above_hull_meV_per_atom": 22, "magnetic_order": "none"}, "notes_on_the_results": {"notes": ["Charges from +2 to −2 were calculated, in a supercell of 96 atoms whose images lie 10.3 Å apart. There, at one mean-value k-point, away from Γ, VASP relaxed 19 defect structures with PBEsol, and then, with r²SCAN, the best at each charge that the defect held. A relaxation stops, often at its first step in the second functional, once it is predicted to gain under 4 meV more in the first or 8 meV in the second, and that gain is counted. One that runs out of steps may have up to 50 meV left. The size correction (after Kumagai and Oba) uses a static permittivity of 12.3.", "Aligned by the mean electrostatic potential, HSE06's valence-band top lies 0.97 eV below r²SCAN's, and its conduction-band bottom 0.21 eV above r²SCAN's, whose gap is 3.02 eV with the supercell's settings. Unless it is said below, a deep level stays put while those edges move, so its depth changes by that edge's shift.", "The level (0/−1) isn't given: a further hole may well be held like the one before it, but this method can't show how deeply. At the level (−1/−2) the hole is localised on and around one O (one with 4 Mg and 1 Zn neighbours). Its energy is taken from the orbital that it empties, in the distorted cell with that orbital filled, since r²SCAN would spread it out, and moves with the valence-band top from r²SCAN to HSE06. In our tests holes that spread this far over their neighbours came out 0.2 to 0.3 eV too deep in a cell of the usual size. It isn't known whether the defect can turn positive.", "At a charge of −2, its 6 nearest O (at first 2.11 Å away) move about 0.1 Å outwards. At a charge of −1 the defect has the localised hole. 29% of its orbital is on one O, with 27% on one Zn and 8% on another O nearby. The first O's bond to Zn, of 2.00 Å, shortens by 0.05 Å, and its 4 bonds to Mg, of 2.06 Å, lengthen by 0.06 Å.", "These energies put the crystal 22 meV per atom above its competing phases of other formulas, which is within the functional's error, so it is taken as level with them, which narrows the chemical potentials' range or fixes them.", "The following capture's numbers are only for information, and aren't settled, since the carrier is loosely trapped, and in GaN such a one's emission came out 0.8 eV too low. At a charge of −1 the defect can capture an electron from the conduction-band bottom, which frees 3.22 eV. The atoms then move, by 0.9 amu^½ Å in mass-weighted distance, and give 0.73 eV to phonons, so the emission peaks at 2.50 eV. Of that relaxation, 0.36 eV is the correction for the cell's size, mostly for the ions' polarisation beyond it. The motion and its forces are only those within the cell. By the forces that set off that motion, the phonons' mean energy is 73 meV, and so the Huang–Rhys factor is 10.0. That makes the band 0.54 eV wide at half its height in the cold, and 0.57 eV at 300 K. The two states' parabolas cross 2.2 eV up, which is the classical barrier to capture without light. Any error in HSE06's gap passes into these energies.", "These numbers aren't settled, and are only for information. With the Fermi level at the valence-band top, the formation energy came out at 3.58 eV or less at a charge of 0. A bound isn't a run's energy, but that of the next charge with a weakly bound carrier added.", "O₂ is taken as no richer than at 1000 K and 1 bar, and all else is at 0 K. With the Fermi level less than 1.88 eV below the conduction-band bottom its energy is below zero, so it would form until it had pushed the Fermi level back.", "HSE06 often makes so wide a gap too narrow, by a few tenths of an eV or, in the widest, by over 2 eV, so levels may lie further from one edge or both than is given, and one just inside the true gap may be missed. The edges' error also passes into the formation energies of charged states, and of those with a shallow or localised carrier."]}, "run_times": {"this_property": ["Our DFT code, r²SCAN single point (8 atoms, 128 k-points): 4 s on 4 vCPUs (AMD EPYC).", "Our DFT code, HSE06 single point with band energies (8 atoms, 5×5×5 k-mesh, bands at 1 k-point): 11 s on 16 vCPUs (AMD EPYC).", "Our DFT code, r²SCAN single point with band energies (8 atoms, 256 k-points, bands at 4 k-points): 3 s on 4 vCPUs (Intel Xeon 6975P-C).", "Our DFT code, r²SCAN DFPT Γ-point phonons, permittivity and Born charges with their ground state (8 atoms, 128 k-points, further k-points of its own for the field's response): 25 s on 4 vCPUs (Intel Xeon 6975P-C).", "pydefect, finite-size charge corrections, 22 runs: 2 to 5 s each on 4 vCPUs, summing to 58 s.", "Its runs, timed or not, include those on the perfect crystal, and any on an element, but not those behind its hull of competing phases."]}}